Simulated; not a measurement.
{"formula": "FrPaO3", "space_group": "Pm-3m", "property": "refractive index and optical absorption", "method": {"name": "r²SCAN with spin–orbit coupling, by independent particles, with the shift that would give HSE06's gap without the coupling, and without excitons, local fields or phonons", "program": "dft", "known_error": "In our tests it missed 15 measured gaps of compounds of Tl, Pb or Bi by 0.4 eV on average, mostly too low, and eight refractive indices were 4% too high."}, "notes": ["Each transition is smeared by 0.1 eV, which limits how well an onset is placed.", "r²SCAN misplaces the f levels of Pa, so the transitions from or to them are unreliable.", "The remaining notes are on the crystal's structure and ground state.", "Nearly all the compounds of Fr from which the hull is built are copies of like elements' compounds, so a missing competing phase is likelier than usual.", "Few compounds of Pa have been made, so a missing competing phase is likelier than usual.", "Where empty 5f levels set the gap, that in r²SCAN can be far narrower than a hybrid functional's, and we haven't tested it against measurement.", "With spin–orbit coupling a gap in r²SCAN is usually too narrow, so it needn't be nearer the real one than the gap without."], "structure": {"cell": {"a": 4.459}, "sites": [["Fr", "1a", 0, 0, 0], ["Pa", "1b", 0.5, 0.5, 0.5], ["O", "3c", 0, 0.5, 0.5]], "relaxed_in": "r²SCAN", "starting_structure": "a guess, made by putting other elements into another crystal's structure, with its cell estimated from like compounds, by learned potentials and a fit to DFT's volumes"}, "values": {"refractive_index_at_long_wavelengths": 2.06, "electronic_permittivity": 4.26, "refractive_index_at_589_nm": 2.11, "abbe_number": 33, "onset_of_direct_absorption_at_1_per_μm_eV": 4.6, "onset_above_band_gap_eV": 0.83, "onset_of_direct_absorption_at_10_per_μm_eV": 4.94, "direct_absorption_at_589_nm_per_μm": 0, "efficiency_of_an_ideal_solar_cell_0.5_μm_thick_by_direct_absorption_percent": 0.0}, "ground_state": {"method": "r²SCAN", "program": "dft", "energy_above_hull_meV_per_atom": 0, "magnetic_order": "none"}, "notes_on_the_results": {"notes": ["Every transition is moved up by 1.55 eV, which without the coupling would make the least direct gap 4.65 eV, as in HSE06. The coupling narrows r²SCAN's least direct gap by 0.51 eV, to 2.60 eV, which the shift makes 4.14 eV. It narrows r²SCAN's band gap by 0.72 eV, and the same change turns the 4.50 eV in HSE06 into 3.78 eV.", "Direct absorption that is under 1 per μm, but can still matter in a thick piece, begins at the least direct gap of 4.14 eV.", "Up to 11 eV, the mean ε₂, smoothed by 0.1 eV, has peaks of 4.2 at 6.8 eV, 4.5 at 8.6 eV and 3.5 at 9.5 eV.", "Without the coupling, by the same functional and shift, absorption would reach 1 per μm at 5.01 eV, which is 0.51 eV above its band gap of 4.50 eV; the index at 589 nm would be 2.11; the Abbe number would be 32.9; a film's efficiency would be 0.0%."]}, "run_times": {"this_property": ["HSE06 single point with band energies (5 atoms, 5×5×5 k-mesh, bands at 4 k-points): 2.9 min on 16 vCPUs (Intel Xeon).", "r²SCAN+SOC single point with band energies (5 atoms, 5×5×5 k-mesh, with a search for the band edges over many further k-points): 17 s on 16 vCPUs (Intel Xeon).", "r²SCAN+SOC single point with independent-particle optics (5 atoms, 256 k-points, 55,296-point k-mesh for the optics, 62 empty bands): 18 min on 16 vCPUs (Intel Xeon).", "r²SCAN single point with independent-particle optics (5 atoms, 256 k-points, 55,296-point k-mesh for the optics, 31 empty bands): 86 s on 16 vCPUs (Intel Xeon).", "r²SCAN single point with independent-particle optics (5 atoms, 256 k-points, 31 empty bands, k·p interpolation between the k-points): 18 s on 4 vCPUs (AMD EPYC).", "Together these used 5.9 vCPU-hours."]}}